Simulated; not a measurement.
{"formula": "LaRh2GeBi", "space_group": "P4/nmm", "property": "optical response and colour of a metal", "method": {"name": "r²SCAN", "program": "dft", "known_error": "In our tests on 21 metals, its reflectance near 633 nm missed the measured one by 4 percentage points in the median, but by 19 to 28 in copper, TiN and AuAl₂, and in an earlier test by 38 in VN."}, "notes": ["The spectrum is that of independent particles, without local fields or spin–orbit coupling. The free electrons' damping isn't calculated, but taken as 0.1 eV. The transitions between bands are smeared by 0.1 eV, and their lifetimes, which would smooth peaks and dips, are left out.", "A reflectance is a flat surface's at normal incidence, and the colour is that of its mirror reflection in daylight. They and ε are means over polarisations. The film is free-standing and has that mean ε, and the sunlight is AM1.5G. The sphere is far smaller than the wavelength, and a value for a range is a mean over photon energy.", "r²SCAN misplaces the f levels of La, so the transitions from or to them are unreliable.", "The lowest plasmon is taken as the first energy at which ε₁ rises through zero with an ε₂ under 2, or under 5 if that zero is sharp. The strongest peak of energy loss can lie far higher. Over 8 eV ε₁ often grazes zero, so the plasmon can be many eV wide, and another zero could have counted. Its energy hasn't been tested against measurement."], "values": {"unscreened_plasma_energy_of_free_electrons_eV": 3.54, "least_unscreened_plasma_energy_over_polarisations_eV": 1.82, "polarisation_of_plasmon_and_onset": "across c", "lowest_plasmon_eV": 11.6, "interband_onset_eV": null, "reflectance_percent": {"450 nm": 44, "550 nm": 42, "633 nm": 44, "650 nm": 45}, "permittivity_at_633_nm": {"ε1": 1.1, "ε2": 12}, "interband_ε2": {"0.5 eV": 72, "0.75 eV": 42, "1 eV": 32, "1.25 eV": 21, "1.5 eV": 16, "2 eV": 12, "3 eV": 9.3, "5 eV": 7.8}, "colour_CIELAB": {"L*": 71, "a*": 0, "b*": 0, "C*": 0}, "sunlight_absorbed_by_an_opaque_piece_percent": 46, "daylight_through_a_10_nm_film_percent": 34, "width_of_hyperbolic_range_eV": 0.0, "absorption_of_a_small_sphere_in_water_um2_per_um3": {"400 to 700 nm": 19, "700 to 1350 nm": 7.8}, "mean_interband_ε2_from_800_to_2500_nm": 33}, "structure": {"origin_choice": 2, "cell": {"a": 4.436, "c": 10.686}, "sites": [["La", "2c", 0.25, 0.25, 0.2772], ["Rh", "2a", 0.75, 0.25, 0], ["Rh", "2c", 0.25, 0.25, 0.606], ["Ge", "2b", 0.75, 0.25, 0.5], ["Bi", "2c", 0.25, 0.25, 0.857]], "relaxed_in": "r²SCAN", "starting_structure": "a guess, made by putting other elements into a structure that a learned potential had relaxed, and scaling its cell"}, "ground_state": {"method": "r²SCAN", "program": "dft", "energy_above_hull_meV_per_atom": 92, "magnetic_order": "none"}, "notes_on_the_results": {"notes": ["The free electrons' plasma energy is 3.54 eV (4.1 across c and 1.8 along c). The plasmon is given for light polarised across c, where the crystal conducts best. That polarisation's ε₁ first rises through zero at 1.65 eV, but with an ε₂ of 13 that is too damped to count as a plasmon. The lowest zero that is sharp, or has little loss, is the plasmon at 11.60 eV.", "For light polarised across c, the ε₂ of the transitions between bands is already over 1 at 0.3 eV, the lowest energy that is looked at, so no onset is given. A clear window, in which it stays under 1 just above the plasmon, is looked for only where the plasmon lies under 5 eV.", "At 633 nm, depending on the polarisation, it reflects 45% across c and 43% along c, a contrast of 2 points.", "The absorption of a small sphere of it in water has no strong, clear peak between 0.5 and 5 eV, but rises to 50 μm² per μm³ by 5 eV. The sphere's plasmon needs ε₁ near −3.5 and a small ε₂.", "From 4.21 eV to 5.25 eV, ε₁ is negative for one polarisation and positive for another, and that is the widest of several such stretches. But to count as hyperbolic it has to be larger in size than ε₂ in both, and no such range is 0.05 eV wide. Within that stretch it comes nearest at 4.61 eV, where ε is 1.1 + 7.8i across c and −1.2 + 8.7i along c."]}, "run_times": {"this_property": ["r²SCAN single point with independent-particle optics (10 atoms, 294 k-points, 147-point k-mesh for the optics, 181 bands, k·p interpolation between the k-points): 1.7 min on 4 vCPUs (AMD EPYC)."]}}